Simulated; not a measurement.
{"formula": "Cs4H2S", "space_group": "I-42d", "property": "electric field gradients and quadrupole couplings", "method": {"name": "r²SCAN+rVV10", "program": "dft", "known_error": "In our tests on 74 crystals, 83 quadrupole couplings of various elements lay typically 10% from the measured ones, and within 25% four times in five, though small ones can be far off."}, "notes": ["The gradients are for atoms at rest. Vzz is the tensor's principal value of largest size. A coupling is the size of eQVzz/h, for the isotope's tabulated quadrupole moment Q (Stone, IAEA, INDC(NDS)-0833, 2021).", "Our tests had no ²H.", "The remaining notes are on the crystal's structure and ground state.", "The gap in r²SCAN+rVV10 is typically 20 to 30% too narrow, by our tests."], "caution": "The crystal's structure or ground state is in some doubt; see the notes after the results.", "structure": {"cell": {"a": 9.99, "c": 9.739}, "sites": [["Cs", "16e", 0.0636, 0.1793, 0.3109], ["H", "8d", 0.3784, 0.25, 0.125], ["S", "4a", 0, 0, 0]], "relaxed_in": "r²SCAN+rVV10", "starting_structure": "a calculated one from the Alexandria database"}, "values": {"sites": {"Cs": {"Vzz_1e21_V_per_m2": -7.84, "asymmetry": 0.75, "isotope": "133Cs", "quadrupole_coupling_size_MHz": 0.65, "highest_NQR_line_MHz": 0.131}, "H": {"Vzz_1e21_V_per_m2": -0.038, "asymmetry": 0.44, "isotope": "2H", "quadrupole_coupling_size_MHz": 0.0026, "highest_NQR_line_MHz": 0.0023}, "S": {"Vzz_1e21_V_per_m2": 0.58, "asymmetry": 0.0, "Vzz_axis": "along c", "isotope": "33S", "quadrupole_coupling_size_MHz": 0.98, "highest_NQR_line_MHz": 0.49}}}, "ground_state": {"method": "r²SCAN+rVV10", "program": "dft", "energy_above_hull_meV_per_atom": 26, "magnetic_order": "none"}, "notes_on_the_results": {"notes": ["By Löwdin's projections, S's p orbital along the axis of Vzz holds 1.59 electrons, and the two across it 1.59 each on average. These counts move charge from anions to cations, so they compare only between sites with like neighbours, and to about 0.03 electron. In our tests an imbalance of under 0.2 electron followed the gradient poorly.", "The remaining notes are on the crystal's structure and ground state.", "The crystal's relaxation moved far from the starting structure."]}, "run_times": {"this_property": ["r²SCAN+rVV10 single point with electric field gradients (14 atoms, 5×5×5 k-mesh): 40 s on 4 vCPUs (Intel Xeon).", "r²SCAN+rVV10 single point (14 atoms, 5×5×5 k-mesh): 58 s on 4 vCPUs (Intel Xeon).", "Together these used 6.5 vCPU-minutes."]}}